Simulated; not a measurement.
{"formula": "Cu2O", "space_group": "Pn-3m", "property": "a dopant's or impurity's charge states, levels and formation energy", "of": {"defect": "Si on Cu's site"}, "series": ["Guests on Cu's site in Cu2O (Pn-3m)", "Si on Cu's site in different crystals"], "results": {"r²SCAN": {"method": {"name": "r²SCAN supercell at one k-point, searched from several starting structures in PBEsol, corrected for its size, and set against HSE06's band edges, with the energies of the states that are stable or nearly so from a larger supercell of 120 atoms", "program": "VASP 6.6.1 for the supercells and the alignment of the band edges, and our DFT code for the host's permittivities, gap in HSE06 and competing phases, with our own scripts for the search, the relaxations and the size correction", "known_error": "As it's run here, against 16 measured levels of s and p elements on a site (12 in Si or Ge), this method was 0.09 eV off on average, or 7% of the gap (34% at worst), where guessing mid-gap is 31% off. That passed our mark. It gave no value for 2 more. The tests of the method as it's run here weren't blind: the calculation, and our rules for which values count, were refined after results on those cases had been seen, though nothing was fitted to them. Formation energies were checked only for 8 interstitial 3d metals in Si, and were 0.43 eV (16%) from measured ones on average, and mostly too low.", "formation_energies": "They are VASP's, all raised by 0.11 eV, which is our DFT code's difference from it on single points at a charge of +1, each with its own elements. That is because VASP's PAW files here are lighter."}, "values": {"host_band_gap_in_HSE06_eV": 2.03, "stable_charges": [1, 0], "further_charges_may_be_stable": true, "transition_levels": [{"charges": "+1/0", "rests_on": "a hydrogen-like model with r²SCAN's band mass", "above_valence_band_eV": 1.88, "below_conduction_band_eV": 0.15, "kind": "shallow donor"}], "formation_energy_with_fermi_level_at_valence_band_top_eV": {"+1": 5.11, "0": 6.99}, "formation_energy_with_fermi_level_in_mid_gap_eV": 6.12, "growth_for_these_energies": {"favours_the_defect": "most", "chemical_potentials_from_elements_at_0_K_eV": {"Si": -5.92, "Cu": 0.0}, "in_equilibrium_with": ["the phases into which the crystal would decompose, in its place", "elemental Cu", "solid CuO from the Materials Project", "solid SiO₂ from the Materials Project"]}}, "bader_charges": {"method": "Bader's partition of r²SCAN's density in our DFT code, on VASP's structures and spins, in units of e. They are usually much smaller than formal charges.", "by_the_cell's_charge": {"+1": {"guest": 1.59, "atom_that_it_replaces": 0.57, "nearest_neighbours": [{"element": "O", "count": 2, "mean_charge": -1.44, "in_the_perfect_crystal": -1.15}]}}}, "second_code": {"method": "Our DFT code repeated the stable states in r²SCAN as single points on VASP's structures and spins, with its own PAW files and its own energies of the elements. It then searched each for a lower electronic state, with the spin free and the atoms held. The structures, the band edges, any change in a larger supercell and any hydrogen-like estimate are taken from the first calculation, so those aren't checked.", "formation_energy_from_the_elements_in_mid_gap": {"VASP_eV": 0.09, "dft_eV": 0.2}, "search_by_charge": {"+1": "It found no state more than 0.05 eV lower."}}}, "HSE06": {"method": {"name": "HSE06 supercell at one k-point, with the atoms relaxed from where r²SCAN left them after a search in PBEsol, and corrected for its size, with r²SCAN's changes of energy in a larger supercell of 120 atoms", "program": "Our DFT code, after the semilocal runs in VASP 6.6.1, with our own scripts for the search, the relaxations and the size correction", "known_error": "As it's run here, against 18 measured levels of s and p elements on a site (13 in Si or Ge), this method was 0.08 eV off on average, or 9% of the gap (36% at worst), and mostly too high, where guessing mid-gap is 32% off. That passed our mark. The tests of the method as it's run here weren't blind: the calculation, and our rules for which values count, were refined after results on those cases had been seen, though nothing was fitted to them."}, "values": {"host_band_gap_eV": 2.03, "stable_charges": [2, 1, 0], "further_charges_may_be_stable": true, "transition_levels": [{"charges": "+2/+1", "above_valence_band_eV": 0.02, "below_conduction_band_eV": 2.01}, {"charges": "+1/0", "rests_on": "a hydrogen-like model with r²SCAN's band mass", "above_valence_band_eV": 1.88, "below_conduction_band_eV": 0.15, "kind": "shallow donor"}]}}, "DD-RSH-CAM": {"method": {"name": "DD-RSH-CAM supercell at one k-point, with the atoms relaxed from where r²SCAN left them after a search in PBEsol, and corrected for its size, with r²SCAN's changes of energy in a larger supercell of 120 atoms", "program": "Our DFT code, after the semilocal runs in VASP 6.6.1, with our own scripts for the search, the relaxations and the size correction", "known_error": "As it's run here, against 16 measured levels of s and p elements on a site (13 in Si or Ge), this method was 0.10 eV off on average, or 10% of the gap (42% at worst), and mostly too high, where guessing mid-gap is 31% off. That passed our mark. It gave no value for 2 more. The tests of the method as it's run here weren't blind: the calculation, and our rules for which values count, were refined after results on those cases had been seen, though nothing was fitted to them."}, "values": {"host_band_gap_eV": 2.34, "stable_charges": null, "transition_levels": [{"charges": "+1/0", "above_valence_band_eV": null, "below_conduction_band_eV": null}]}}}, "agreement": "The functionals r²SCAN and HSE06 agree that this defect can turn positive (a donor level), but not on its charges: in r²SCAN it is stable at a charge of +1 and 0; in HSE06 at +2, +1 and 0. A level counts here however deep it is, and needn't dope the crystal. Further charges may be stable in each. The defect has no settled list of charges in DD-RSH-CAM. The one level that can be compared is (+1/0): r²SCAN and HSE06 make it shallow by the same hydrogen-like model, and differ by under 1% of the gap. Levels that aren't settled in DD-RSH-CAM are left out of this comparison, and may differ more. These results aren't independent: the hybrids start from r²SCAN's structures and spins, or from each other's, and try no other charge, and r²SCAN takes HSE06's band edges.", "formation_energy_from_the_elements_in_mid_gap": {"about": "The guest comes from its element at 0 K, and any atom that it replaces returns to its own, so no compound limits their chemical potentials. The Fermi level is in the middle of HSE06's gap, and each method has its own lowest charge there. The elements have r²SCAN's structures and magnetic orders in each method, but for weak moments and moves worth under 0.05 eV, and any change that r²SCAN found in a larger supercell is added in each. Unless it's noted otherwise, the r²SCAN and rev-vdW-DF2 values are VASP's, shifted by our DFT code's difference from it on single points in r²SCAN. The HSE06 value comes from the same code and supercells as its levels, with no dispersion forces. The rev-vdW-DF2 value comes from single points in VASP on r²SCAN's structures and spins, at each charge within 0.5 eV of the lowest in r²SCAN. HSE06's and rev-vdW-DF2's formation energies haven't been checked against measurements.", "r²SCAN": {"program": "VASP, shifted towards our DFT code", "charge": 1, "energy_eV": 0.2}, "HSE06": {"program": "our DFT code", "charge": 1, "energy_eV": 0.71, "by_charge_with_fermi_level_at_valence_band_top_eV": {"+2": -0.32, "+1": -0.3}}, "rev-vdW-DF2": {"program": "VASP, shifted towards our DFT code", "charge": 1, "energy_eV": 0.06}, "agreement": {"on_the_sign": "too near zero to tell", "spread_eV": 0.65, "spread_as_percent_of_the_mean_size": 201}}, "explaining_quantities": {"about": "These are for the first supercell, and the charges that came out stable, except those whose energy is only an estimate. Each functional relaxes from the last one's structure, and stops once it's predicted to gain under 8 meV more (16 in r²SCAN, after its first step), so distances may be a few hundredths of an Å off its own minimum, or still the last one's. One k-point can split bonds that should be equal, by as much as 6% for a soft centre in a narrow gap, and so a splitting of that size doesn't show a real distortion. A guest's move off its site may be false too. Orbitals are Kohn–Sham ones at the supercell's one k-point, which misses the band edges, and count from that functional's own valence-band top with no correction for the cell's charge, so they aren't transition levels. The nearest atoms needn't all be bonded.", "host_band_edges_on_r²SCAN's_structure_with_the_mean_potentials_aligned": {"r²SCAN": {"valence_band_top_eV": 0.0, "conduction_band_bottom_eV": 0.79}, "HSE06": {"valence_band_top_eV": -0.82, "conduction_band_bottom_eV": 1.21}}, "host_static_permittivity_in_r²SCAN_principal_values": [9.2, 9.2, 9.2], "r²SCAN": {"moments_and_shares": "within VASP's atomic spheres", "nearest_atoms_of_the_replaced_atom_Å": {"O": [1.84, 1.84]}, "by_charge": {"+1": {"nearest_atoms_Å": {"O": [1.7, 1.7]}, "guest_off_its_site_Å": 0.82, "largest_move_of_a_host_atom_Å": 0.46, "the_cell's_moment_μB": 0, "highest_filled_orbital": {"eV": -0.06, "percent_on_the_guest": 6}, "lowest_empty_orbital": {"eV": 1.09, "percent_on_the_guest": 2}}}}, "HSE06": {"moments_and_shares": "Hirshfeld's and Voronoi's, in our DFT code", "nearest_atoms_of_the_replaced_atom_Å": {"O": [1.84, 1.84]}, "by_charge": {"+2": {"nearest_atoms_Å": {"O": [1.65, 1.65]}, "guest_off_its_site_Å": 0.76, "largest_move_of_a_host_atom_Å": 0.44, "the_cell's_moment_μB": 1, "moment_on_the_guest_μB": 0.07, "highest_filled_orbital": {"eV": -0.21, "percent_on_the_guest": 0}, "lowest_empty_orbital": {"eV": 1.0, "percent_on_the_guest": 13}}, "+1": {"nearest_atoms_Å": {"O": [1.68, 1.68]}, "guest_off_its_site_Å": 0.76, "largest_move_of_a_host_atom_Å": 0.45, "the_cell's_moment_μB": 0, "highest_filled_orbital": {"eV": 0.13, "percent_on_the_guest": 13}, "lowest_empty_orbital": {"eV": 2.15, "percent_on_the_guest": 26}}}}, "DD-RSH-CAM": {"moments_and_shares": "Hirshfeld's and Voronoi's, in our DFT code", "nearest_atoms_of_the_replaced_atom_Å": {"O": [1.84, 1.84]}, "by_charge": {"+2": {"is_settled": false, "nearest_atoms_Å": {"O": [1.64, 1.64]}, "guest_off_its_site_Å": 0.7, "largest_move_of_a_host_atom_Å": 0.45, "the_cell's_moment_μB": 1, "moment_on_the_guest_μB": -0.06, "highest_filled_orbital": {"eV": 0.94, "percent_on_the_guest": 3}, "lowest_empty_orbital": {"eV": 2.83, "percent_on_the_guest": 8}}, "+1": {"is_settled": false, "nearest_atoms_Å": {"O": [1.65, 1.65]}, "guest_off_its_site_Å": 0.7, "largest_move_of_a_host_atom_Å": 0.44, "the_cell's_moment_μB": 0, "highest_filled_orbital": {"eV": 0.27, "percent_on_the_guest": 16}, "lowest_empty_orbital": {"eV": 2.69, "percent_on_the_guest": 10}}}}}, "structure": {"host": {"relaxed_in": "r²SCAN", "relaxed_by": "our DFT code", "origin_choice": 2, "cell": {"a": 4.247}, "sites": [["Cu", "4b", 0, 0, 0], ["O", "2a", 0.25, 0.25, 0.25]], "starting_structure": "a measured one from the Crystallography Open Database"}, "defect_in_r²SCAN": {"supercell_vectors_Å": [[0.0, -4.247, -8.493], [-8.493, 0.0, 4.247], [-4.247, 8.493, 0.0]], "the_16_nearest_atoms_from_the_guest_by_charge_Å": {"+1": [["O", 1.2, 1.2, 0.0], ["O", -0.45, -0.46, -1.57], ["Cu", -1.87, 0.34, 1.55], ["Cu", 0.33, -1.87, 1.58], ["Cu", -1.77, -1.77, -0.88], ["Cu", 2.38, 0.32, 1.24], ["Cu", 0.32, 2.39, 1.26], ["O", -0.85, -0.84, 2.68], ["Cu", 2.49, -1.91, -0.69], ["Cu", -1.64, 0.44, -2.73], ["Cu", -1.96, 2.48, -0.69], ["Cu", 0.44, -1.64, -2.76], ["O", 1.41, -2.91, 0.44], ["O", -2.96, 1.4, 0.44], ["Cu", 2.3, 2.4, -0.93], ["Cu", 0.24, 0.28, 3.65]]}}}, "notes": {"on all the methods": ["Charges from +3 to +1 were calculated, in a supercell of 54 atoms whose images lie 9.5 Å apart. There, at one mean-value k-point, away from Γ, VASP relaxed 13 defect structures with PBEsol, and then, with r²SCAN, the best at each charge that the defect held. A relaxation stops, often at its first step in the second functional, once it is predicted to gain under 4 meV more in the first or 8 meV in the second (16 after its first step), and that gain is counted. One that runs out of steps may have up to 50 meV left. The size correction (after Kumagai and Oba) uses a static permittivity of 9.2. Of the structures in PBEsol, 4 began from random distortions, at a charge of +1. Where PBEsol left other forms near the best there, the lowest few were relaxed in r²SCAN too. That stage found no clearly lower state that is counted.", "Only the nearest neighbours are listed, so longer bonds may be left out.", "Every value leaves out spin–orbit coupling, which in r²SCAN narrows the host's gap by 0.09 eV (11%).", "The host was relaxed with its symmetry kept. On a coarser k-mesh that both codes took, VASP's gap with the supercell's PAW files differs from our DFT code's in HSE06 by +0.007 eV (+0.4%), and in DD-RSH-CAM by +0.018 eV (+0.8%).", "DD-RSH-CAM's share of exact exchange comes from the electronic permittivity in r²SCAN, and wasn't made self-consistent. Fitted to the screening in the random-phase approximation on r²SCAN's bands, its inverse range is 1.37 Å⁻¹.", "The search can still miss a lower structure. In 91 settled defects of a random sample, twelve further random starting structures at each charge that they held lowered the least energy at some Fermi level by over 0.1 eV in 11, in r²SCAN's first supercell. The median of those falls was 0.4 eV (17% of the gap), and the largest 1.9 eV. Counting unstable charges too, 27 of 424 states fell by over 0.1 eV. This record's values include no such further random structures.", "To scale any error here, 0.1 eV is 4.9% of this crystal's gap in HSE06. The tests and other runs of ours that the methods' notes cite mostly used earlier builds of the programs."], "on r²SCAN": ["Aligned by the mean electrostatic potential, HSE06's valence-band top lies 0.82 eV below r²SCAN's, and its conduction-band bottom 0.42 eV above r²SCAN's, whose gap is 0.79 eV with the supercell's settings. Unless it is said below, a deep level stays put while those edges move, so its depth changes by that edge's shift.", "With r²SCAN, VASP also relaxed the states that are stable or nearly so in a larger supercell, of 120 atoms whose images lie 12.7 Å apart, and corrected them likewise. That changed their energies by 0.00 eV at +1. The results include those changes, while the structures are the first cell's. Any other charge takes the change of the nearest one that was repeated. Counting from the valence-band top, the first cell alone gave (+1/0) shallow, about 0.15 eV from the conduction-band bottom by a hydrogen-like model.", "The level (+1/0) is shallow: no supercell had that charge, and a hydrogen-like model with a calculated band mass of 0.92 free-electron masses binds it by roughly 0.15 eV.", "At a charge of +1, it has 2 O at 1.70 Å, where Cu had 2 O at 1.84 Å, and lies 0.8 Å off the site.", "These energies put the crystal 34 meV per atom above its competing phases of other formulas, so it is taken as level with them, which narrows the chemical potentials' range or fixes them.", "No run was made at a charge of 0, so a deeper state there isn't ruled out. No run was made at a negative charge, since the search stops where PBEsol shows no level of the defect's own for more electrons, so such a state isn't ruled out.", "These numbers aren't settled, and are only for information. With the Fermi level at the valence-band top, the formation energy came out at 5.69 eV at a charge of +2.", "O₂ is taken as no richer than at 1000 K and 1 bar, and all else is at 0 K.", "The chemical potentials rest on energies at 0 K in r²SCAN, by our DFT code, of the elements, the host and any competing phases, each relaxed within its symmetry and searched for lower magnetic states in small cells. Those phases were picked from lists of known and predicted crystals by earlier calculations and learned potentials' estimates, so one may have been missed. Unmeasured cells that seem to be only the host with a little of the guest weren't counted."], "on HSE06": ["Our DFT code then relaxed the perfect cell and two of the defect's structures in HSE06, on the same lattice. The perfect cell's atoms moved by up to 0.01 Å, which gained 0.01 eV, and the defect's structures were given the same moves beforehand. The valence-band top is the perfect cell's highest level, moved by HSE06's step from its k-point to the true top, and the gap of 2.0 eV is HSE06's by our DFT code.", "At each structure's end our DFT code searched for a lower electronic state, with the net spin free. The atoms were held in that search, so it can miss a state that is lower only once they have moved. For the states that count it found none more than 0.03 eV lower.", "With r²SCAN, VASP also relaxed the states that are stable or nearly so in a larger supercell, of 120 atoms whose images lie 12.7 Å apart, and corrected them likewise. That changed their energies by 0.00 eV at +1. HSE06 wasn't run in that cell, and its energies at those charges are given the same changes. Any other charge takes the change of the nearest one that was repeated.", "As the Fermi level rises through the gap, the defect's charge goes from +2 to +1, then 0. (+2/+1) lies 0.02 eV above the valence-band top and 2.01 eV below the conduction-band bottom. (+1/0) is shallow: no supercell had that charge, and a hydrogen-like model with a calculated band mass of 0.92 free-electron masses binds it by roughly 0.15 eV. No negative state was found to be stable in the gap.", "Counting from the valence-band top, the study from r²SCAN's energies, in the same gap, has (+1/0) shallow, about 0.15 eV from the conduction-band bottom by a hydrogen-like model.", "At a charge of +2, with one unpaired electron and 56% of the atoms' spin on two Cu, it has 2 O at 1.65 Å, where Cu had 2 O at 1.84 Å, and lies 0.8 Å off the site. At a charge of +1, it has 2 O at 1.68 Å, where Cu had 2 O at 1.84 Å, and lies 0.8 Å off the site.", "The defect's own relaxation in HSE06 gained 0.07 eV at +2 and 0.05 eV at +1.", "No run was made at a charge of 0, so a deeper state there isn't ruled out. No run was made at a negative charge, since the search stops where PBEsol shows no level of the defect's own for more electrons, so such a state isn't ruled out. That near the valence-band top, and at so high a charge, (+2/+1) may not lie in the gap at all, given the error of the correction for the cell's size.", "A shallow level's depth isn't the hybrid's own, since the model takes the mass and permittivity that the study in r²SCAN used."], "on DD-RSH-CAM": ["Our DFT code then relaxed the perfect cell and two of the defect's structures in DD-RSH-CAM, on the same lattice. The perfect cell's atoms moved by up to 0.01 Å, which gained 0.01 eV, and the defect's structures were given the same moves beforehand. The valence-band top is the perfect cell's highest level, moved by DD-RSH-CAM's step from its k-point to the true top, and the gap of 2.3 eV is DD-RSH-CAM's by our DFT code. DD-RSH-CAM's share of exact exchange falls from 100% at short range to 12% at long range, which is the inverse of the crystal's electronic permittivity, and is half way between at 0.3 Å. In our tests DD-RSH-CAM gives Cu₂O its measured gap, but makes those of CuCl, CuBr and CuI 0.5 to 0.8 eV too wide.", "A charge of +2 isn't counted, since its last carriers may belong to the host, and stay near the defect only in so small a cell. But it may be a real state of the defect.", "At each structure's end our DFT code searched for a lower electronic state, with the net spin held, since that search didn't finish in the perfect cell. The atoms were held in that search, so it can miss a state that is lower only once they have moved. For the states that count it found none more than 0.03 eV lower.", "With r²SCAN, VASP also relaxed the states that are stable or nearly so in a larger supercell, of 120 atoms whose images lie 12.7 Å apart, and corrected them likewise. That changed their energies by 0.00 eV at +1. DD-RSH-CAM wasn't run in that cell, and its energies at those charges are given the same changes. Any other charge takes the change of the nearest one that was repeated.", "As the Fermi level rises through the gap, the defect's charge seems to go from +2 to +1, then 0. (+2/+1) isn't settled, and came out 2.06 eV above the valence-band top and 0.28 eV below the conduction-band bottom. (+1/0) came out shallow: no supercell had that charge, and a hydrogen-like model with a calculated band mass of 0.92 free-electron masses binds it by roughly 0.15 eV. No negative state was found to be stable in the gap.", "Counting from the valence-band top, the study from r²SCAN's energies, in HSE06's gap of 2.0 eV, has (+1/0) shallow, about 0.15 eV from the conduction-band bottom by a hydrogen-like model.", "At a charge of +2, with one unpaired electron, it has 2 O at 1.64 Å, where Cu had 2 O at 1.84 Å, and lies 0.7 Å off the site. At a charge of +1, it has 2 O at 1.65 Å, where Cu had 2 O at 1.84 Å, and lies 0.7 Å off the site.", "The defect's own relaxation in DD-RSH-CAM gained 0.16 eV at +2 and 0.16 eV at +1.", "The following capture's numbers are only for information, and aren't settled, since one of its two states isn't counted as stable. At a charge of +1 the defect can capture a hole from the valence-band top, which frees 2.06 eV. The atoms then move, by 1.8 amu^½ Å in mass-weighted distance, and give 0.18 eV to phonons, so the emission peaks at 1.88 eV. Of that relaxation, 0.04 eV is the correction for the cell's size, mostly for the ions' polarisation beyond it. The motion and its forces are only those within the cell. By the forces that set off that motion, the phonons' mean energy is 43 meV, and so the Huang–Rhys factor is 4.1. That makes the band 0.21 eV wide at half its height in the cold, and 0.25 eV at 300 K. The two states' parabolas cross 5.0 eV up, which is the classical barrier to capture without light. Any error in DD-RSH-CAM's gap passes into these energies.", "No run was made at a charge of 0, so a deeper state there isn't ruled out. No run was made at a negative charge, since the search stops where PBEsol shows no level of the defect's own for more electrons, so such a state isn't ruled out."]}, "run_times": ["HSE06 single point, with a search for lower states, in our DFT code (54 atoms): 329 s on 8 vCPUs (AMD EPYC).", "HSE06 relaxation, with a search for lower states, in our DFT code, 3 runs (54 atoms): 165 to 693 s each on 8 vCPUs (AMD EPYC, Intel Xeon).", "HSE06 band edges of the host in our DFT code (6 atoms): 7 s on 16 vCPUs (AMD EPYC).", "DD-RSH-CAM single point, with a search for lower states, in our DFT code, 2 runs (54 atoms): 2,139 to 8,765 s each on 8 vCPUs (AMD EPYC, Intel Xeon).", "DD-RSH-CAM relaxation, with a search for lower states, in our DFT code, 3 runs (54 atoms): 234 to 2,636 s each on 8 vCPUs (AMD EPYC).", "DD-RSH-CAM band edges of the host in our DFT code (6 atoms): 8 s on 16 vCPUs (AMD EPYC).", "HSE06 single point of a reference in our DFT code, 2 runs (1 to 2 atoms): 11 to 38 s each on 8 vCPUs (AMD EPYC).", "r²SCAN single point, with a search for lower states, in our DFT code, 2 runs (54 atoms): 67 to 105 s each on 8 vCPUs (AMD EPYC, Intel Xeon).", "r²SCAN single point of a reference in our DFT code, 2 runs (1 to 2 atoms): 3 to 4 s each on 8 vCPUs (AMD EPYC)."]}